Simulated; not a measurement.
{"formula": "La3Ag2Ga", "space_group": "P4/mmm", "property": "a calculation that gave no result", "of": {"calculation": "the spins' linear response", "settings": {"transition": "Curie", "functional": "r2SCAN"}}, "method": {"name": "the spins' linear response, for the crystal as relaxed in r²SCAN", "program": "dft"}, "caution": "The crystal's structure or ground state is in some doubt; see the notes after the results.", "structure": {"cell": {"a": 3.793, "c": 11.445}, "sites": [["La", "1a", 0, 0, 0], ["La", "2g", 0, 0, 0.3391], ["Ag", "2h", 0.5, 0.5, 0.1659], ["Ga", "1d", 0.5, 0.5, 0.5]], "relaxed_in": "r²SCAN", "starting_structure": "a calculated one from the Alexandria database"}, "ground_state": {"method": "r²SCAN", "program": "dft", "energy_above_hull_meV_per_atom": 20, "magnetic_order": "ferromagnetic", "kind_of_order_is_decided_in_this_method": false}, "notes_on_the_results": {"notes": ["The calculation in r²SCAN gave no ordering temperature. In this calculation the moments die, so there is nothing to couple.", "The remaining notes are on the crystal's structure and ground state.", "The magnetic order is undecided, since the lowest states are too close to rank with confidence. DFT often gives a metal weak moments that the real one lacks, so this one's may not be real."]}, "run_times": {"this_calculation": ["r²SCAN single point (6 atoms, 100 k-points, spin-polarised, light settings): 11 s on 4 vCPUs (AMD EPYC)."]}}